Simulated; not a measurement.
{"formula": "MgAgAs", "space_group": "F-43m", "property": "optical response and colour of a metal", "method": {"name": "r²SCAN", "program": "dft", "known_error": "In our tests on 21 metals, its reflectance near 633 nm missed the measured one by 4 percentage points in the median, but by 19 to 28 in copper, TiN and AuAl₂, and in an earlier test by 38 in VN."}, "notes": ["The spectrum is that of independent particles, without local fields or spin–orbit coupling. The free electrons' damping isn't calculated, but taken as 0.1 eV. The transitions between bands are smeared by 0.1 eV, and their lifetimes, which would smooth peaks and dips, are left out.", "A reflectance is a flat surface's at normal incidence, and the colour is that of its mirror reflection in daylight. They and ε are means over polarisations. The film is free-standing and has that mean ε, and the sunlight is AM1.5G. The sphere is far smaller than the wavelength, and a value for a range is a mean over photon energy. The dip is the lowest clear local minimum from 390 to 750 nm, and its place is only rough.", "r²SCAN puts the filled d bands of Ag too high, so any transitions from them begin too low, in a true metal by some tenths of an eV."], "caution": "Some of these results are doubtful; see the notes after them.", "structure": {"cell": {"a": 6.285}, "sites": [["Mg", "4a", 0, 0, 0], ["Ag", "4b", 0.5, 0.5, 0.5], ["As", "4c", 0.25, 0.25, 0.25]], "relaxed_in": "r²SCAN", "starting_structure": "a calculated one from the Alexandria database"}, "values": {"unscreened_plasma_energy_of_free_electrons_eV": null, "lowest_plasmon_eV": null, "interband_onset_eV": null, "reflectance_percent": {"450 nm": 32, "550 nm": 36, "633 nm": 41, "650 nm": 41}, "permittivity_at_633_nm": {"ε1": 12, "ε2": 12}, "dip_in_reflectance": {"wavelength_nm": 450, "reflectance_percent": 32}, "interband_ε2": {"0.5 eV": 3.2, "0.75 eV": 3.3, "1 eV": 3.6, "1.25 eV": 4.2, "1.5 eV": 5.6, "2 eV": 12, "3 eV": 6.7, "5 eV": 14}, "colour_CIELAB": {"L*": 67, "a*": 3, "b*": 5, "C*": 6}, "sunlight_absorbed_by_an_opaque_piece_percent": 63, "daylight_through_a_10_nm_film_percent": 39, "absorption_of_a_small_sphere_in_water_um2_per_um3": {"400 to 700 nm": 8.8, "700 to 1350 nm": 2.0}, "mean_interband_ε2_from_800_to_2500_nm": 3.9}, "ground_state": {"method": "r²SCAN", "program": "dft", "energy_above_hull_meV_per_atom": 57, "magnetic_order": "none"}, "notes_on_the_results": {"notes": ["In this method it is a semimetal, whose few free carriers depend on how the Fermi level is smeared. Their plasma energy comes out about 0.2 eV, which is too rough to count as a value, and the plasmon gets none either.", "Up to 8 eV, the mean ε₂ of the transitions between bands has local peaks of 12 at 2.0 eV, 22 at 3.9 eV and 15 at 4.9 eV. It is already over 1 at 0.3 eV, the lowest energy that is looked at, so no onset is given.", "Between 0.5 and 5 eV, a small sphere of it in water absorbs with its most prominent peak at 2.52 eV, where its cross-section for each volume is 10 μm² per μm³ and ε is 8.5 + 7.9i. By 5 eV that cross-section has risen further, to 39. The sphere's plasmon needs ε₁ near −3.5 and a small ε₂.", "The remaining notes are on the crystal's structure and ground state.", "The ground state's bands, in r²SCAN, touch or overlap only slightly, and that functional can close a real gap."]}, "run_times": {"this_property": ["r²SCAN single point with independent-particle optics (3 atoms, 1,024 k-points, 42 bands, k·p interpolation between the k-points): 20 s on 4 vCPUs (AMD EPYC)."]}}